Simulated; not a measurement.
{"formula": "Y2Pd3", "space_group": "Cmce", "property": "electric field gradients and quadrupole couplings", "method": {"name": "r²SCAN", "program": "dft", "known_error": "In our tests on 74 crystals, 83 quadrupole couplings of various elements lay typically 10% from the measured ones, and within 25% four times in five, though small ones can be far off."}, "notes": ["The gradients are for atoms at rest. Vzz is the tensor's principal value of largest size. A site's number counts its element's sites in the structure's order."], "caution": "Some of these results are doubtful; see the notes after them.", "values": {"sites": {"Y": {"Vzz_1e21_V_per_m2": -3.23, "asymmetry": 0.37, "Vzz_axis": "along b"}, "Pd1": {"Vzz_1e21_V_per_m2": null}, "Pd2": {"Vzz_1e21_V_per_m2": null}}}, "structure": {"cell": {"a": 5.537, "b": 9.011, "c": 8.284}, "sites": [["Y", "8f", 0, 0.1583, 0.4033], ["Pd", "4a", 0, 0, 0], ["Pd", "8e", 0.25, 0.3946, 0.25]], "relaxed_in": "r²SCAN", "starting_structure": "a guess, made by putting other elements into a structure that a learned potential had relaxed, and scaling its cell"}, "ground_state": {"method": "r²SCAN", "program": "dft", "energy_above_hull_meV_per_atom": 110, "magnetic_order": "none"}, "notes_on_the_results": {"notes": ["In 10²¹ V/m², Vzz comes out as −10.4 (asymmetry 0.74) at Pd1 and +15.5 (asymmetry 0.57) at Pd2. That isn't given as a value, since it's what is left of large parts that cancel, on which our codes have disagreed.", "The remaining notes are on the crystal's structure and ground state.", "Another structure of this formula, one from Alexandria in space group Immm, lies 60 meV per atom below the crystal."]}, "run_times": {"this_property": ["r²SCAN single point with electric field gradients, 2 runs (10 atoms): 9 s (1,008 k-points) and 13 s (1,890 k-points) on 16 vCPUs (AMD EPYC)."]}}